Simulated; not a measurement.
{"formula": "Bi2(SO4)(TeO3)2", "space_group": "C2/c", "property": "point defect", "of": {"defect": "C on O's site", "site": ["O", "8f", 0.2013, 0.3879, 0.0056]}, "method": {"name": "r²SCAN supercell at one k-point, searched from several starting structures in PBEsol, relaxed in VASP, given its energies by single points in our DFT code, corrected for its size, and set against HSE06's band edges", "program": "VASP 6.6.1 for the supercells' structures, with our DFT code for their energies, our DFT code for the band edges and the permittivity, and pydefect 0.10.1 for the correction", "known_error": "Twenty-four acceptors' levels were 0.26 eV from measured ones on average, and mostly too deep; formation energies were 0.5 eV off for Schottky and Frenkel pairs, nearly all in halides, and a like calculation of neutral oxygen vacancies was 0.8 eV off. All those tests but the oxygen vacancies' had VASP's energies for the supercells, and not our DFT code's. The cells weren't relaxed again in our DFT code, which would usually change the energies only slightly. A capture's relaxation and emission peak are more sensitive to that."}, "notes": ["The remaining notes are on the crystal's structure and ground state.", "With spin–orbit coupling a gap in r²SCAN is usually too narrow, so it needn't be nearer the real one than the gap without."], "caution": "Some of these results are doubtful; see the notes after them.", "values": {"host_band_gap_eV": 4.94, "stable_charges": [4, 3, 2, -2], "further_charges_may_be_stable": true, "transition_levels": [{"charges": "+4/+3", "above_valence_band_eV": 2.03, "below_conduction_band_eV": 2.91}, {"charges": "+3/+2", "above_valence_band_eV": 2.08, "below_conduction_band_eV": 2.86}, {"charges": "+2/-2", "above_valence_band_eV": 2.85, "below_conduction_band_eV": 2.09}], "formation_energy_with_fermi_level_at_valence_band_top_eV": {"+4": -4.49, "+3": -2.46, "+2": -0.38, "+1": 2.92, "0": 5.7, "-1": 8.56, "-2": 11.04}, "formation_energy_with_fermi_level_in_mid_gap_eV": 4.56, "growth_for_these_energies": {"favours_the_defect": "most", "chemical_potentials_from_elements_at_0_K_eV": {"C": -0.84, "O": -1.69}, "in_equilibrium_with": ["elemental Te", "solid Bi₂O₂(SO₄) from OQMD", "solid Bi₂(CO₃)₃ (structure by analogy)", "solid Bi₂O(SO₄)₂"]}, "unpaired_electrons": {"+4": 0, "+3": 1, "+2": 0, "-2": 0}, "capture_of_a_carrier": {"charge_before": -2, "captures": "hole", "zero_phonon_line_eV": 2.48, "relaxation_energy_eV": 1.08, "mean_phonon_energy_meV": 34, "huang_rhys_factor": 31.6, "classical_barrier_to_nonradiative_capture_eV": 0.45, "emission_peak_if_radiative_eV": 1.4, "emission_width_at_300_K_eV": 0.6}}, "structure": {"cell": {"a": 15.829, "b": 7.563, "c": 8.117, "beta": 112.79}, "sites": [["Bi", "8f", 0.1814, 0.1479, 0.1436], ["Te", "8f", 0.1139, 0.4263, 0.4647], ["S", "4e", 0, 0.8979, 0.25], ["O", "8f", 0.0128, 0.214, 0.9083], ["O", "8f", 0.0833, 0.0093, 0.2988], ["O", "8f", 0.1244, 0.3703, 0.2461], ["O", "8f", 0.1957, 0.2665, 0.6218], ["O", "8f", 0.2013, 0.3879, 0.0056]], "relaxed_in": "r²SCAN", "starting_structure": "a calculated one from the Materials Cloud three-dimensional crystals database, as copied in the data set Massive Atomic Diversity"}, "ground_state": {"method": "r²SCAN", "program": "our DFT code", "energy_above_hull_meV_per_atom": 0, "magnetic_order": "none"}, "notes_on_the_results": {"notes": ["Charges from +4 to −4 were calculated, in a supercell of 90 atoms whose images lie 9.6 Å apart. There, at one mean-value k-point, away from Γ, VASP relaxed 32 defect structures with PBEsol, and then, with r²SCAN, the best at each charge that the defect held. A relaxation stops, often at its first step in the second functional, once it is predicted to gain under 4 meV more in the first or 8 meV in the second, and that gain is counted. One that runs out of steps may have up to 50 meV left. The size correction (after Kumagai and Oba) uses a static permittivity of 14 to 21 by axis. Of three sites it is on the one that is lowest at a charge of −2, by 0.02 and 0.69 eV in PBEsol. Its other charges were started only there, and on another site its levels may differ. Of the five sites that O has, only three were calculated.", "Aligned by the mean electrostatic potential, HSE06's valence-band top lies 0.62 eV below r²SCAN's, and its conduction-band bottom 0.29 eV above r²SCAN's, whose gap is 4.03 eV with the supercell's settings. These values leave out spin–orbit coupling, which narrows the ground state's gap by 0.38 eV. Unless it is said below, a deep level stays put while those edges move, so its depth changes by that edge's shift.", "The formation energies and levels are from single points in our DFT code with r²SCAN, at the same k-point, on the structures that VASP relaxed: the perfect cell's and the defect's at charges of +4, +3, +2, +1, 0, −1, −2, −3 and −4. The elements' energies are our DFT code's too, as the chemical potentials are. The structures, the spins, the orbitals that decide which states count and the relaxation that follows a capture are VASP's. So are r²SCAN's own gap and band edges above, and the energy by which the perfect crystal traps a carrier, which therefore compares only roughly with the energies here.", "The level (+2/−2) takes more than one electron at once (negative U), and there the charge +1 lies 0.45 eV higher, 0 lies 0.37 eV higher and −1 lies 0.37 eV higher.", "At a charge of −2, it has 1 Te at 2.01 Å and 2 Bi at 2.24 to 2.30 Å, where O had 1 Te at 1.91 Å and 1 Bi at 2.22 Å, and lies 0.5 Å off the site. At a charge of −4, it has 1 Te at 2.02 Å and 2 Bi at 2.24 to 2.29 Å, where O had 1 Te at 1.91 Å and 1 Bi at 2.22 Å, and lies 0.5 Å off the site, and one O atom has moved 0.9 Å off its site. At a charge of +2, it has 1 O at 1.20 Å, where O had 1 Te at 1.91 Å and 1 Bi at 2.22 Å (of which 1 Bi is now 2.43 Å away and 1 Te is now 2.31 Å away), and lies 1.6 Å off the site, and one Te atom has moved 0.7 Å away from the defect's site. At a charge of +3, with one unpaired electron and 63% of the atoms' spin on one Te, it has 2 O at 1.24 to 1.30 Å and 1 Bi at 2.33 Å, where O had 1 Te at 1.91 Å and 1 Bi at 2.22 Å (of which 1 Te is now 2.96 Å away), and lies 1.6 Å off the site, and one O atom has moved 1.9 Å towards the defect's site. At a charge of +4, it has 2 O at 1.25 to 1.30 Å and 1 Bi at 2.33 Å, where O had 1 Te at 1.91 Å and 1 Bi at 2.22 Å (of which 1 Te is now 3.14 Å away), and lies 1.6 Å off the site, and one O atom has moved 1.8 Å towards the defect's site.", "At a charge of 0 it or the atoms near it can rearrange, but the best such structure that was found misses being stable by 0.37 eV where it comes nearest: it has 1 O at 1.42 Å and 1 Bi at 2.29 Å, where O had 1 Te at 1.91 Å and 1 Bi at 2.22 Å (of which 1 Te is now 2.13 Å away), and lies 1.6 Å off the site.", "At a charge of −2 the defect can capture a hole from the valence-band top, which frees 2.48 eV. The atoms then move, by 7.2 amu^½ Å in mass-weighted distance, and give 1.08 eV to phonons, so the emission peaks at 1.40 eV. Of that relaxation, 0.26 eV is the correction for the cell's size, mostly for the ions' polarisation beyond it. The motion and its forces are only those within the cell. By the forces that set off that motion, the phonons' mean energy is 34 meV, and so the Huang–Rhys factor is 32. That makes the band 0.45 eV wide at half its height in the cold, and 0.60 eV at 300 K. The two states' parabolas cross 0.45 eV up, which is the classical barrier to capture without light. Any error in HSE06's gap passes into these energies. This capture is at the level (−1/−2), 2.48 eV above the valence-band top and 2.46 eV below the conduction-band bottom. That isn't among the levels above, since the state at a charge of −1 misses being stable by 0.37 eV where it comes nearest. In that state, with one unpaired electron and 65% of the atoms' spin on one C, it has 1 Te at 2.04 Å and 2 Bi at 2.26 to 2.34 Å, where O had 1 Te at 1.91 Å and 1 Bi at 2.22 Å. Stiff modes rule the phonons' mean energy, so the Huang–Rhys factor is a lower bound. The hole is taken from its band's edge, though by this method it first traps itself in this crystal, by 0.50 eV, which would lower the zero-phonon line by as much. In our tests in GaN, this method's emission peaks were 0.15 to 0.9 eV too low.", "At a charge of +4, 0 and −4 at least one starting structure didn't settle, or rearranged the whole cell, and is left out.", "At a charge of −4, but for the move of the conduction-band bottom to HSE06's, electrons are bound hardly more deeply than in the perfect crystal, if at all, and may lie on the host. So that charge isn't counted. Whether a charge more negative than −2 is stable isn't known, since that turns on an energy that this method can't give.", "O₂ is taken as no richer than at 1000 K and 1 bar, and all else is at 0 K. With the Fermi level less than 1.12 eV above the valence-band top its energy is below zero, so it would form until it had pushed the Fermi level back.", "The charge +3 is stable by only 0.03 eV, which is within this method's error, so it may not be stable at all. Only the nearest neighbours are listed, so longer bonds may be left out. In such a compound of Bi, HSE06's gap may be too wide as well as too narrow, and the levels' depths err with it. The edges' error also passes into the formation energies of charged states, and of those with a shallow or localised carrier.", "At one or more charges, the potentials at the distant atoms, on which the correction for the supercell's size is aligned, disagree among themselves. So that correction is unusually uncertain there, and the values that it's likeliest to spoil aren't given.", "The remaining notes are on the crystal's structure and ground state.", "Without spin–orbit coupling, a wide gap in r²SCAN of an oxide of Bi is typically within about 10% of the measured edge of absorption."]}, "run_times": {"this_property": ["Our DFT code, r²SCAN single point, 11 runs: from 16 s (30 atoms, 3×3×3 k-mesh) to 85 s (90 atoms, 1 k-point, spin-polarised, charged cell) on 4 vCPUs, summing to 9.7 min.", "Our DFT code, HSE06 single point with band energies (30 atoms, 16 k-points, bands at 2 k-points): 2.5 min on 16 vCPUs (AMD EPYC).", "Our DFT code, r²SCAN single point with band energies (30 atoms, 48 k-points, bands at 4 k-points): 12 s on 16 vCPUs (AMD EPYC).", "Our DFT code, r²SCAN DFPT Γ-point phonons, permittivity and Born charges with their ground state (30 atoms, 3×3×3 k-mesh, further k-points of its own for the field's response): 1.8 min on 16 vCPUs (AMD EPYC).", "Our DFT code, r²SCAN DFPT Γ-point phonons with their ground state (30 atoms, 100 k-points): 4.0 min on 16 vCPUs (AMD EPYC).", "pydefect, finite-size charge corrections, 41 runs: 2 to 7 s each on 4 vCPUs, summing to 94 s.", "Its runs, timed or not, include those on the perfect crystal, and any on an element, but not those behind its hull of competing phases."]}}